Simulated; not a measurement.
{"what": "The passage of one Cr atom through monolayer 1T-HfSe₂ with two Se vacancies, one in each face and as close as they can be.", "series": ["Metals through monolayer 1T-HfSe₂ with two Se vacancies, one in each face and as close as they can be (the metal changes)", "Cr through openings in monolayer 1T-HfSe₂ (the opening changes)", "Cr through sheets with two chalcogen vacancies, one in each face and as close as they can be (the sheet changes)"], "method": "Plane-wave PAW DFT in our DFT code, with a smooth cutoff about 480 eV, Gaussian smearing of 0.01 eV, a dipole correction and a search for lower electronic states at each minimum and top. Structures, and every value that names no other method, are from r²SCAN+rVV10 on Γ alone, at its own lattice constant. The values of HSE06+rVV10, rev-vdW-DF2, RPBE are single points at those structures, and not their own minima or saddles. HSE06's rVV10 has our DFT code's own fitted damping. RPBE has no dispersion. Each value under energies includes the change that r²SCAN+rVV10 gave on a Γ-centred 3×3 k-mesh. The periodic cell is neutral, with one guest, and the sheet free-standing, with no substrate, metal film or field. Energies are static, with no zero-point or thermal terms, and with collinear spin and no spin–orbit coupling.", "search": "The learned potential PET-MAD-S 1.6 proposed the structures: it dropped the atom on up to ten spots of each face (or of one, where they're alike) and put it at 16 random places in the sheet, all within 3.5 Å of the defect's middle, and relaxed 10 ways through, of which 3 had their minima relaxed in DFT. The minima and tops given here were then relaxed in r²SCAN+rVV10, with every atom free and the cell fixed, the tops by a climbing elastic band. The atom was also dropped into the widest channel, and straight over the potential's best landing, in r²SCAN+rVV10 itself. The path is the lowest over all those hops, which may be joined through copies by symmetry. Hops that looked far lower than the highest weren't climbed. No path was tried on which the atom stays behind in place of one of the sheet's, so a lower route may exist.", "lab_check": "The barriers are unchecked, as we found no measured one for a metal's passage through a known opening. Against related measurements, mostly on supported sheets or bulk crystals, r²SCAN+rVV10 missed two of our marks. Taking a top under the free atom's energy plus 0.3 eV as passable, it gave 4 of 5 reported outcomes (3 of them inferred with DFT's help), but not the only one that was blocked, Au at bilayer silica. For K on graphene it gave a binding 46% (0.46 eV) stronger, and a height just over 7% lower, than those on graphite, against marks of 25% and 7%. It met our marks on 6 bond lengths in graphene's holes (1.2% off on average; 4 are EXAFS fits of N-doped carbon powders) and on adatoms' sites and magnetism (5 of 6 right, but not Co's site).", "known_errors": "The search can miss a lower path or minimum. A second one, with other random starts and twice the effort, moved 5 of 58 random cases' barriers by over 0.1 eV: one down by 0.4 eV (53%), and four up by 8 to 14%. Another learned potential led DFT to a barrier over 0.1 eV lower in 2 of 27 (by 4 to 5%), and to such a deeper minimum in 1 of 28 (by 7% of its binding). Cells about twice as large moved 10 barriers by 0.05 eV on average (1.5% of their mean, but 45% of the smallest), and their binding energies by up to 7%, though the cases that depend most on the k-mesh weren't among them. In 4 cases VASP, on the same structures, differed by up to 0.02 eV in the barrier (at most 8%) and up to 0.13 eV in the binding energy (29% of that one).", "definitions": "A minimum counts if the guest has pulled none of the sheet's atoms from its place and lies within 4.3 Å of the defect's axis, or else only where no other was found. A landing is the lowest such one that an atom dropped from that side relaxed into, which can lie within the sheet, or at which the proposed paths stopped at over 2.1 Å from the middle on that side, if the way from there has the same top. A barrier is the path's top over that landing, so it leaves out the energy to get away again afterwards. The binding energy is the free atom's and the empty sheet's, less that of the deepest minimum that counts, which needn't lie on the path. A height is over the sheet's middle plane, as that lies about the atom. The solid metal is antiferromagnetic bcc Cr.", "empty_sheet": {"cell": "Hf16Se30", "unstrained_lattice_constant_A": 3.755, "faces_are_alike": true, "widest_straight_channel_radius_to_the_nuclei_A": 2.28, "cell_moment_muB": {"r²SCAN+rVV10": 2.0, "HSE06+rVV10": 2.0, "rev-vdW-DF2": 2.0, "RPBE": 2.0}, "about_the_moments": "On the finer k-mesh r²SCAN+rVV10 gives the cell 1.78 μB, so these moments, and the splitting of any levels, come partly from the coarser one.", "highest_filled_and_lowest_empty_level_from_the_upper_vacuum_eV": {"r²SCAN+rVV10": [-4.89, -4.8], "HSE06+rVV10": [-4.94, -4.68]}, "about": "This is the lowest form that was found from starts near the plain cut. One whose atoms have hopped to other sites could be lower.", "largest_move_as_the_opening_relaxed_A": 0.4}, "free_atom_moment_muB": {"r²SCAN+rVV10": 6.0, "HSE06+rVV10": 6.0, "rev-vdW-DF2": 6.0, "RPBE": 6.0}, "outcome": "In r²SCAN+rVV10 the cell's moment is 2 μB at the upper landing and 4 at the top, so the barrier assumes that the spin changes freely on the way.", "energies": {"barrier_from_above_eV": {"r²SCAN+rVV10": 1.12, "HSE06+rVV10": 1.13, "rev-vdW-DF2": 0.93, "RPBE": 1.17}, "binding_energy_eV": {"r²SCAN+rVV10": 2.71, "HSE06+rVV10": 2.57, "rev-vdW-DF2": 2.7, "RPBE": 2.21}, "top_over_the_free_atom_eV": {"r²SCAN+rVV10": -1.58, "HSE06+rVV10": -1.44, "rev-vdW-DF2": -1.77, "RPBE": -1.04}, "deepest_minimum_over_the_solid_metal_eV": {"r²SCAN+rVV10": 1.04}, "top_over_the_solid_metal_eV": {"r²SCAN+rVV10": 2.17}, "deepest_minimum_over_an_adatom_on_the_perfect_sheet_eV": {"r²SCAN+rVV10": -0.53, "HSE06+rVV10": -0.53, "rev-vdW-DF2": -0.27, "RPBE": -0.32}, "top_over_an_adatom_on_the_perfect_sheet_eV": {"r²SCAN+rVV10": 0.6, "HSE06+rVV10": 0.6, "rev-vdW-DF2": 0.66, "RPBE": 0.85}}, "agreement": {"barrier_from_above": "The 4 functionals span 0.24 eV (21% of r²SCAN+rVV10's value), and agree on the sign.", "binding_energy": "The 4 functionals span 0.50 eV (18% of r²SCAN+rVV10's value), and agree on the sign.", "top_over_the_free_atom": "The 4 functionals span 0.73 eV (46% of r²SCAN+rVV10's value), and agree on the sign."}, "rates": {"about": "log₁₀ of the passages a second of an atom at the upper landing, by Arrhenius's law with an assumed, and not calculated, attempt frequency of 10¹³ per second. It leaves out getting away on the far side, and the atom's leaving by easier ways.", "at_100_C": {"r²SCAN+rVV10": -2.1, "HSE06+rVV10": -2.3, "rev-vdW-DF2": 0.4, "RPBE": -2.8, "spread_in_decades": 3.2}, "at_400_C": {"r²SCAN+rVV10": 4.6, "HSE06+rVV10": 4.5, "rev-vdW-DF2": 6.0, "RPBE": 4.2, "spread_in_decades": 1.8}}, "landing_from_above": {"height_A": 1.71, "nearest_neighbours_A": {"Se": [2.54, 2.54], "Hf": [2.83, 2.83]}, "guest_hirshfeld_moment_muB": 4.23, "guest_bader_charge_e": 0.13, "largest_move_of_a_sheet_atom_A": 0.17, "cell_moment_muB": {"r²SCAN+rVV10": 2.0, "HSE06+rVV10": 2.0, "rev-vdW-DF2": 2.0, "RPBE": 2.0}, "about_the_moments": "On the finer k-mesh r²SCAN+rVV10 gives the cell 4.0 μB, so these moments, and the splitting of any levels, come partly from the coarser one.", "highest_filled_and_lowest_empty_level_from_the_upper_vacuum_eV": {"r²SCAN+rVV10": [-4.76, -4.64], "HSE06+rVV10": [-4.8, -4.53]}}, "top_of_the_path": {"height_A": -0.31, "nearest_neighbours_A": {"Se": [2.63, 2.63], "Hf": [2.73, 2.73, 2.75]}, "guest_hirshfeld_moment_muB": 4.27, "guest_bader_charge_e": 0.12, "largest_move_of_a_sheet_atom_A": 0.3, "cell_moment_muB": {"r²SCAN+rVV10": 4.0, "HSE06+rVV10": 4.0, "rev-vdW-DF2": 4.0, "RPBE": 4.0}, "about_the_moments": "On the finer k-mesh r²SCAN+rVV10 gives the cell 3.78 μB, so these moments, and the splitting of any levels, come partly from the coarser one.", "highest_filled_and_lowest_empty_level_from_the_upper_vacuum_eV": {"r²SCAN+rVV10": [-4.97, -4.78], "HSE06+rVV10": [-5.04, -4.66]}, "energy_of_bending_the_sheet_alone_eV": 0.4}, "path": {"about": "From above to below, in r²SCAN+rVV10, without the finer mesh. Energies count from the landing from above, and the images' include the smearing's entropy.", "steps": [{"minimum_eV": 0.0, "height_A": 1.71, "nearest_neighbours_A": {"Se": [2.54, 2.54], "Hf": [2.83, 2.83]}}, {"hop": "climbed", "top_eV": 1.1, "images_height_A": [1.71, 1.28, 0.35, -0.31, -1.15, -1.82, -1.89, -1.82, -1.71], "images_eV": [0.0, 0.19, 0.92, 1.1, 0.78, 0.26, 0.24, 0.13, 0.0], "images_cell_moment_muB": [2.0, 4.0, 4.0, 4.0, 4.0, 2.0, 2.0, 2.0, 2.0]}, {"minimum_eV": 0.0, "height_A": -1.71, "nearest_neighbours_A": {"Se": [2.54, 2.54], "Hf": [2.83, 2.83]}}], "crosses_this_far_from_the_axis_A": 1.1, "higher_paths_tops_eV": [1.25, 1.25]}, "structures": {"about": "Cartesian positions in Å, from r²SCAN+rVV10, of the guest and of 24 of the sheet's atoms about its way.", "cell": [[15.019, 0.0, 0.0], [-7.51, 13.007, 0.0], [0.0, 0.0, 17.0]], "empty": ["Hf -1.10 1.91 0.00", "Hf -2.87 4.96 0.00", "Se -0.92 3.84 1.60", "Se -2.86 2.72 -1.60", "Hf 2.87 -4.96 0.00", "Hf 1.10 -1.91 0.00", "Se 2.86 -2.72 1.60", "Se 0.92 -3.84 -1.60", "Hf 3.10 1.79 -0.24", "Se 4.64 0.57 1.47", "Se 2.68 -0.51 -1.49", "Hf 0.95 4.90 -0.06", "Se 2.81 3.73 1.47", "Se 0.90 2.58 -1.49", "Hf 4.72 -1.63 -0.06", "Se -4.85 -2.80 1.69", "Hf -4.72 1.63 0.06", "Se -2.68 0.51 1.49", "Se -4.64 -0.57 -1.47", "Hf -0.95 -4.90 0.06", "Se 0.95 -5.95 1.60", "Hf -3.10 -1.79 0.24", "Se -0.90 -2.58 1.49", "Se -2.81 -3.73 -1.48"], "landing_from_above": ["Cr -0.33 -0.19 1.72", "Hf -1.01 1.89 -0.07", "Hf -2.87 4.94 -0.04", "Se -0.92 3.83 1.54", "Se -2.88 2.71 -1.60", "Hf 2.84 -4.96 -0.04", "Hf 1.13 -1.82 -0.07", "Se 2.86 -2.71 1.54", "Se 0.90 -3.85 -1.60", "Hf 2.96 1.71 -0.17", "Se 4.60 0.53 1.50", "Se 2.75 -0.53 -1.60", "Hf 0.95 4.94 -0.09", "Se 2.76 3.72 1.50", "Se 0.91 2.65 -1.60", "Hf 4.75 -1.64 -0.09", "Se -4.83 -2.79 1.72", "Hf -4.74 1.66 0.05", "Se -2.74 0.60 1.60", "Se -4.57 -0.57 -1.44", "Hf -0.93 -4.93 0.05", "Se 0.97 -5.95 1.60", "Hf -3.04 -1.76 0.33", "Se -0.86 -2.67 1.60", "Se -2.78 -3.68 -1.44"], "top_of_the_path": ["Cr -0.92 -0.53 -0.36", "Hf -1.10 2.18 -0.14", "Hf -2.89 5.00 0.01", "Se -0.92 3.94 1.64", "Se -2.97 2.83 -1.68", "Hf 2.89 -5.00 0.01", "Hf 1.34 -2.04 -0.14", "Se 2.95 -2.77 1.64", "Se 0.96 -3.99 -1.68", "Hf 3.02 1.74 -0.26", "Se 4.59 0.57 1.48", "Se 2.82 -0.54 -1.59", "Hf 0.96 4.95 -0.04", "Se 2.79 3.69 1.48", "Se 0.94 2.71 -1.59", "Hf 4.77 -1.64 -0.04", "Se -4.94 -2.85 1.82", "Hf -4.73 1.66 -0.01", "Se -2.61 0.56 1.34", "Se -4.68 -0.61 -1.43", "Hf -0.93 -4.92 -0.01", "Se 0.93 -5.94 1.59", "Hf -3.23 -1.86 0.33", "Se -0.81 -2.54 1.34", "Se -2.87 -3.74 -1.43"]}, "run_times": ["relaxation with r²SCAN+rVV10 in our DFT code (3 atoms): 8 s on 8 vCPUs (AMD EPYC).", "starting structures, relaxed by the learned potential PET-MAD-S 1.6 (46 atoms): 51 s on 4 vCPUs (AMD EPYC).", "r²SCAN+rVV10 relaxations in our DFT code, with searches for lower electronic states, 27 runs (46 to 47 atoms): 120 to 3,730 s each on 16 vCPUs (AMD EPYC, AMD EPYC 9755, Intel Xeon, Intel Xeon 6975P-C).", "a search for resting places and paths, by the learned potential PET-MAD-S 1.6 (47 atoms): 275 s on 8 vCPUs (Intel Xeon).", "r²SCAN+rVV10 climbing elastic band in our DFT code, with a search for lower electronic states at its top, 5 runs (47 atoms): 1,204 to 3,314 s each on 16 vCPUs (AMD EPYC, Intel Xeon).", "single points in our DFT code, with searches for lower electronic states, by r²SCAN+rVV10, rev-vdW-DF2, RPBE, 4 runs (1 to 47 atoms): 35 to 1,892 s each on 16 vCPUs (AMD EPYC, Intel Xeon).", "HSE06+rVV10 single point in our DFT code, started from r²SCAN+rVV10's, with searches for lower electronic states, 2 runs (47 atoms): 33 to 65 s each on one H100.", "single points in our DFT code, with searches for lower electronic states, by r²SCAN+rVV10 (46 atoms): 664 s on 16 vCPUs (Intel Xeon).", "HSE06+rVV10 single point in our DFT code, started from r²SCAN+rVV10's, with searches for lower electronic states, 2 runs (1 to 46 atoms): 17 to 53 s each on one H200.", "r²SCAN+rVV10 relaxation of the solid metal in our DFT code (2 atoms): 10 s on 8 vCPUs (AMD EPYC)."]}